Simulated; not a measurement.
{"formula": "TiO2", "space_group": "Pbcn", "property": "point defect", "of": {"defect": "Cr on Ti's site"}, "method": {"name": "HSE06 supercell at one k-point, with the atoms held where r²SCAN left them after a search in PBEsol, and corrected for its size", "program": "VASP 6.6.1, with our DFT code for the band gap and the permittivities, and pydefect 0.10.1 for the correction", "known_error": "Twelve levels of V to Ni in five semiconductors, none an oxide or halide, lay 0.2 eV too near the valence band on average and up to 0.75."}, "notes": ["Charges from +2 to −2 were calculated, in a supercell of 96 atoms whose images lie 10.6 Å apart. There, at one mean-value k-point, away from Γ, VASP relaxed 25 defect structures with PBEsol, and then, with r²SCAN, the best at each charge that the defect held. A relaxation stops, often at its first step in the second functional, once it is predicted to gain under 4 meV more in the first or 8 meV in the second, and that gain is counted. One that runs out of steps may have up to 50 meV left. The size correction (after Kumagai and Oba) uses a static permittivity of 31 to 88 by axis.", "VASP then ran HSE06 on five of the defect's structures and on the perfect cell, with the atoms held. Those are the states that were stable in r²SCAN or might become so, with any other spin that lay lowest in PBEsol but that neither of the two could hold, and the hybrid hasn't tested any other charge. The valence-band top is the perfect cell's highest level, moved by r²SCAN's step from its k-point to the true top, and the gap of 4.2 eV is HSE06's by our DFT code.", "Where Cr has a partly filled d or f shell, its levels are less sure, since its structures and spins come from semilocal functionals, and a hybrid too can misplace such a shell.", "Only the nearest neighbours are listed, so longer bonds may be left out.", "In such a compound of Ti, HSE06's gap may be too wide as well as too narrow, and the levels' depths err with it.", "The remaining notes are on the crystal's structure and ground state.", "A real form can lie above another if it is made at high pressure or temperature. DFT can also misrank two forms, as r²SCAN puts rutile above anatase, and hcp Co above bcc.", "In a wide-gap oxide of Ti, V, Nb, Ta, Mo or W, the gap in r²SCAN is typically 0 to 15% below the measured edge of absorption, by our tests."], "caution": "Some of these results are doubtful; see the notes after them.", "values": {"host_band_gap_eV": 4.19, "stable_charges": [2, 1, 0, -1], "transition_levels": [{"charges": "+2/+1", "above_valence_band_eV": 0.9, "below_conduction_band_eV": 3.29}, {"charges": "+1/0", "above_valence_band_eV": 1.15, "below_conduction_band_eV": 3.05}, {"charges": "0/-1", "above_valence_band_eV": 1.54, "below_conduction_band_eV": 2.66}]}, "structure": {"cell": {"a": 4.545, "b": 5.513, "c": 4.894}, "sites": [["Ti", "4c", 0, 0.1757, 0.25], ["O", "8d", 0.2289, 0.1182, 0.5808]], "relaxed_in": "r²SCAN", "starting_structure": "a measured one from the Crystallography Open Database"}, "ground_state": {"method": "r²SCAN", "program": "our DFT code", "energy_above_hull_meV_per_atom": 8, "magnetic_order": "none"}, "notes_on_the_results": {"notes": ["As the Fermi level rises through the gap, the defect's charge goes from +2 to +1, then 0, then −1. (+2/+1) lies 0.90 eV above the valence-band top and 3.29 eV below the conduction-band bottom. (+1/0) lies 1.15 eV above the valence-band top and 3.05 eV below the conduction-band bottom. (0/−1) lies 1.54 eV above the valence-band top and 2.66 eV below the conduction-band bottom.", "Counting from the valence-band top, the study from r²SCAN's energies, in the same gap, has (+2/+1) at 1.43 eV; (+1/0) at 1.57 eV; (0/−1) at 1.90 eV.", "At a charge of +2, it has 6 O at 1.66 to 2.07 Å, where Ti had 6 O at 1.87 to 2.10 Å. At a charge of +1, with one unpaired electron and 80% of the atoms' spin on one Cr, it has 6 O at 1.66 to 2.07 Å, where Ti had 6 O at 1.87 to 2.10 Å. At a charge of 0, with two unpaired electrons and 89% of the atoms' spin on one Cr, it has 6 O at 1.84 to 1.99 Å, where Ti had 6 O at 1.87 to 2.10 Å. At a charge of −1, with three unpaired electrons and 95% of the atoms' spin on one Cr, it has 6 O at 1.96 to 1.99 Å, where Ti had 6 O at 1.87 to 2.10 Å.", "In HSE06 some of the charge is in a band at a charge of −2, so that state is left out.", "At a charge of +2, HSE06 leaves a force of 0.9 eV/Å, net of any in the perfect cell, on an atom, so that state might gain up to some tenths of an eV by relaxing.", "These further numbers aren't settled. A state at a charge of −2 isn't counted, since some of the charge is in a band. If it is counted, then by HSE06's own states, at +2, +1, 0, −1 and −2, (−1/−2) lies 0.14 eV below the conduction-band bottom. The energy of so spread an electron depends on the cell. At its one k-point, the perfect crystal's lowest empty level lies 0.00 eV above the conduction-band bottom, and the electron gains up to 0.13 eV by exchange with itself.", "The remaining notes are on the crystal's structure and ground state.", "The crystal lies 8 meV per atom above another structure of this formula, a measured one (COD 7206075) in space group I4_1/amd."]}, "run_times": {"this_property": ["Our DFT code, r²SCAN single point (12 atoms, 72 k-points): 7 s on 4 vCPUs (AMD EPYC).", "Our DFT code, HSE06 single point with band energies (12 atoms, 54 k-points, bands at 4 k-points): 35 s on 16 vCPUs (AMD EPYC).", "Our DFT code, r²SCAN single point with band energies (12 atoms, 192 k-points, bands at 4 k-points): 8 s on 4 vCPUs (AMD EPYC).", "Our DFT code, r²SCAN DFPT Γ-point phonons, permittivity and Born charges with their ground state (12 atoms, 72 k-points, further k-points of its own for the field's response): 19 s on 16 vCPUs (AMD EPYC).", "pydefect, finite-size charge corrections, 27 runs: 2 to 3 s each on 4 vCPUs (AMD EPYC), summing to 66 s.", "Its runs, timed or not, include those on the perfect crystal, and the semilocal search for the defect's structures."]}}